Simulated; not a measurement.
{"formula": "LiBSe2", "space_group": "I-42d", "property": "refractive index and optical absorption", "method": {"name": "r²SCAN by independent particles, moved to HSE06's gap, without excitons, local fields, phonons or spin–orbit coupling", "program": "dft", "known_error": "In our tests on 54 crystals with direct gaps over 1.2 eV, it missed the refractive index measured below the gap by 3% on average, while Abbe numbers were about a quarter too high, and absorption near the edge was often only half the measured."}, "notes": ["The onsets share the error of HSE06's gap. In our tests on 150 semiconductors to which it gave 1 to 4 eV, HSE06 missed the measured gap by 0.3 eV on average, and was up to about 1 eV too narrow in ionic ones.", "The remaining notes are on the crystal's structure and ground state.", "The gap in r²SCAN is typically 20 to 30% too narrow, by our tests."], "structure": {"cell": {"a": 5.682, "c": 8.809}, "sites": [["Li", "4a", 0, 0, 0], ["B", "4b", 0, 0, 0.5], ["Se", "8d", 0.3167, 0.25, 0.125]], "relaxed_in": "r²SCAN", "starting_structure": "a calculated one, made by putting other elements into a structure from the Materials Project or the Crystallography Open Database and relaxing it with the learned potential PET-OMat"}, "values": {"refractive_index_at_long_wavelengths": 2.42, "electronic_permittivity": 5.87, "refractive_index_at_589_nm": 2.53, "refractive_index_at_589_nm_by_polarisation": {"across c": 2.54, "along c": 2.52}, "birefringence_at_long_wavelengths": 0.026, "birefringence_at_589_nm": 0.023, "abbe_number": 18, "onset_of_direct_absorption_at_1_per_μm_eV": 4.16, "onset_above_band_gap_eV": 1.33, "onset_of_direct_absorption_at_10_per_μm_eV": 4.56, "direct_absorption_at_589_nm_per_μm": 0, "efficiency_of_an_ideal_solar_cell_0.5_μm_thick_by_direct_absorption_percent": 0.1}, "ground_state": {"method": "r²SCAN", "program": "dft", "energy_above_hull_meV_per_atom": 9, "magnetic_order": "none"}, "notes_on_the_results": {"notes": ["Every transition is moved up by 0.40 eV, which makes the least direct gap 2.83 eV, as in HSE06. That is also its band gap.", "The transition across r²SCAN's least direct gap, at Γ, is forbidden or nearly so: its Kane energy 2|p|²/m is under 0.01 eV. The first transition at that point whose mean Kane energy is 1 eV or more lies 1.96 eV higher.", "Direct absorption that is under 1 per μm, but can still matter in a thick piece, begins at the least direct gap of 2.83 eV.", "Some polarisation reaches 1 per μm at 4.10 eV, and at 4.20 eV all of them do, a spread of 0.10 eV. By axis, it is first reached at 4.20 eV across c and 4.10 eV along c.", "Up to 10 eV, the mean ε₂, smoothed by 0.1 eV, has peaks of 12 at 5.5 eV, 13 at 6.6 eV, 11 at 7.4 eV and 7.2 at 8.5 eV.", "Sunlight (AM1.5G) offers 2.9 mA/cm² above the band gap of 2.83 eV, of which a film 500 nm thick on a mirror, with no reflection at its front, absorbs 0.0. With only the radiative loss of a perfect absorber with that gap, a film's efficiency would be 0.1%."]}, "run_times": {"this_property": ["HSE06 single point with band energies (8 atoms, 75 k-points, bands at 1 k-point): 21 s on 16 vCPUs (AMD EPYC).", "r²SCAN single point with independent-particle optics (8 atoms, 5×5×5 k-mesh, 67 bands, k·p interpolation between the k-points): 26 s on 4 vCPUs (Intel Xeon).", "r²SCAN single point with independent-particle optics (8 atoms, 5×5×5 k-mesh, 1 k-point for the optics, 13 empty bands): 13 s on 4 vCPUs (Intel Xeon).", "Together these used 8.2 vCPU-minutes."]}}